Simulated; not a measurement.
{"formula": "Cs4UO5", "space_group": "I4/m", "property": "refractive index and optical absorption", "method": {"name": "r²SCAN by independent particles, moved to HSE06's gap, without excitons, local fields, phonons or spin–orbit coupling", "program": "dft", "known_error": "In our tests on 54 crystals with direct gaps over 1.2 eV, it missed the refractive index measured below the gap by 3% on average, while Abbe numbers were about a quarter too high, and absorption near the edge was often only half the measured."}, "notes": ["The onsets share the error of HSE06's gap. In our three tests on gaps that end in an empty f level, HSE06 without spin–orbit coupling lay 0 to 1.1 eV above the measured optical gap.", "Coordinates of k are in the reciprocal axes of the conventional cell.", "The remaining notes are on the crystal's structure and ground state.", "Where empty 5f levels set the gap, that in r²SCAN can be far narrower than a hybrid functional's, and we haven't tested it against measurement.", "With spin–orbit coupling a gap in r²SCAN is usually too narrow, so it needn't be nearer the real one than the gap without."], "caution": "Some of these results are doubtful; see the notes after them.", "values": {"refractive_index_at_long_wavelengths": 1.84, "electronic_permittivity": 3.39, "refractive_index_at_589_nm": 1.88, "refractive_index_at_589_nm_by_polarisation": {"across c": 1.88, "along c": 1.87}, "birefringence_at_long_wavelengths": 0.029, "birefringence_at_589_nm": 0.018, "abbe_number": 30, "onset_of_direct_absorption_at_1_per_μm_eV": 3.86, "onset_above_band_gap_eV": 0.05, "onset_of_direct_absorption_at_10_per_μm_eV": 4.35, "direct_absorption_at_589_nm_per_μm": 0, "efficiency_of_an_ideal_solar_cell_0.5_μm_thick_by_direct_absorption_percent": 0.1}, "structure": {"cell": {"a": 9.639, "c": 5.095}, "sites": [["Cs", "8h", 0.1938, 0.3899, 0], ["U", "2a", 0, 0, 0], ["O", "2b", 0, 0, 0.5], ["O", "8h", 0.0716, 0.8051, 0]], "relaxed_in": "r²SCAN", "starting_structure": "a guess, made by putting other elements into another crystal's structure, and relaxing or resizing it with learned potentials"}, "ground_state": {"method": "r²SCAN", "program": "dft", "energy_above_hull_meV_per_atom": 81, "magnetic_order": "none"}, "notes_on_the_results": {"notes": ["Every transition is moved up by 1.52 eV, which makes the least direct gap 3.86 eV, as in HSE06. The band gap in HSE06 is 3.81 eV, and without phonons nothing is absorbed between the two.", "The transition across r²SCAN's least direct gap, at the zone-boundary point k = (0.5, 0.5, 0), is forbidden or nearly so: its Kane energy 2|p|²/m is under 0.01 eV. No transition at that point up to 3.0 eV higher has a mean Kane energy of 1 eV.", "Some polarisation reaches 1 per μm at 3.86 eV, but from 3.92 to 4.30 eV none does, and only at 4.36 eV do they all. By axis, it is first reached at 3.86 eV across c and 4.30 eV along c. In between, the strongest absorption falls back to 0.01 per μm, at 4.27 eV.", "Up to 11 eV, the mean ε₂, smoothed by 0.1 eV, has 6 peaks, of which the lowest in energy and the most prominent are 1.9 at 4.4 eV, 2.1 at 5.3 eV, 3.4 at 7.1 eV and 3.8 at 9.4 eV.", "With an empty 5f shell, the real absorption can begin far under HSE06's gap. UO₃'s begins about 1 eV under it (Wei et al., Chem. Sci. 16, 6744, 2025), and uranyl salts absorb from 2.5 eV (Skrodzki et al., Sci. Rep. 8, 11629, 2018), though our HSE06 gives UO₂F₂ a gap of 5.0 eV. If p, d or f levels of uranium form a band edge, spin–orbit coupling mixes them, which can brighten a weak or forbidden transition, though not one that parity forbids, and can shrink the spread between polarisations. r²SCAN misplaces the f levels of uranium, so the transitions from or to them are unreliable.", "Spin–orbit coupling, which is left out, narrows the least direct gap by 0.14 eV, and may move the onsets by as much.", "A weaker band lies below the main absorption, and the onset at 1 per μm may be either's.", "The remaining notes are on the crystal's structure and ground state.", "The crystal lies 81 meV per atom above another structure of this formula, one from our own calculations in space group I4/m too but with its atoms arranged differently."]}, "run_times": {"this_property": ["HSE06 single point with band energies (10 atoms, 45 k-points, bands at 7 k-points): 2.0 min on 16 vCPUs (Intel Xeon).", "r²SCAN single point with independent-particle optics (10 atoms, 81 k-points, 97 bands, k·p interpolation between the k-points): 42 s on 4 vCPUs (Intel Xeon).", "r²SCAN single point with independent-particle optics (10 atoms, 81 k-points, 1 k-point for the optics, 30 empty bands): 18 s on 4 vCPUs (Intel Xeon).", "Together these used 36 vCPU-minutes."]}}